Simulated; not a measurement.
{"formula": "Cs2Rb3Br5", "space_group": "C2/m", "property": "point defect", "of": {"defect": "interstitial H"}, "method": {"name": "r²SCAN+rVV10 supercell at one k-point, searched from several starting structures in PBEsol, corrected for its size, and set against HSE06's band edges", "program": "VASP 6.6.1, with our DFT code for the band edges and the permittivity, and pydefect 0.10.1 for the correction", "known_error": "Hydrogen's levels were 0.07 eV from measured ones on average in eight semiconductors, though in wide gaps it came out deep where a shallow state is also seen; formation energies were 0.5 eV off for Schottky and Frenkel pairs, nearly all in halides, and a like calculation of neutral oxygen vacancies was 0.8 eV off."}, "notes": ["Charges from +1 to −1 were calculated, in a supercell of 50 atoms whose images lie 12.7 Å apart. There, at one mean-value k-point, away from Γ, VASP relaxed eleven defect structures with PBEsol, and then, with r²SCAN+rVV10, the best at each charge that the defect held. A relaxation stops, often at its first step in the second functional, once it is predicted to gain under 4 meV more in the first or 8 meV in the second, and that gain is counted. One that runs out of steps may have up to 50 meV left. The size correction (after Kumagai and Oba) uses a static permittivity of 4.7 to 5.9 by axis.", "Only its likeliest places were calculated, so a lower one may have been missed. Only the nearest neighbours are listed, so longer bonds may be left out. HSE06 often makes so wide a gap too narrow, by a few tenths of an eV or, in the widest, by over 2 eV, so levels may lie further from one edge or both than is given, and one just inside the true gap may be missed. The edges' error also passes into the formation energies of charged states, and of those with a shallow or localised carrier.", "The remaining notes are on the crystal's structure and ground state.", "The gap of a halide in r²SCAN+rVV10 is typically 25 to 35% too narrow, by our tests."], "caution": "Some of these results are doubtful; see the notes after them.", "values": {"host_band_gap_eV": 5.2, "stable_charges": [1, -1], "transition_levels": [{"charges": "+1/-1", "above_valence_band_eV": 3.2, "below_conduction_band_eV": 2.0}], "formation_energy_with_fermi_level_at_valence_band_top_eV": {"+1": -0.63, "0": 2.81, "-1": 5.77}, "formation_energy_with_fermi_level_in_mid_gap_eV": 1.97, "growth_for_these_energies": {"favours_the_defect": "most", "chemical_potentials_from_elements_at_0_K_eV": {"H": -0.71}, "in_equilibrium_with": ["H₂ gas at 1000 K and 1 bar"]}, "capture_of_a_carrier": {"charge_before": -1, "captures": "hole", "zero_phonon_line_eV": 2.95, "relaxation_energy_eV": 1.0, "mean_phonon_energy_meV": 13, "huang_rhys_factor": 77.6, "classical_barrier_to_nonradiative_capture_eV": 0.96, "emission_peak_if_radiative_eV": 1.96, "emission_width_at_300_K_eV": 0.54}}, "structure": {"cell": {"a": 17.857, "b": 4.737, "c": 12.73, "beta": 126.7}, "sites": [["Cs", "4i", 0.17, 0, 0.7689], ["Rb", "2a", 0, 0, 0], ["Rb", "4i", 0.3864, 0, 0.6265], ["Br", "2d", 0, 0.5, 0.5], ["Br", "4i", 0.2076, 0, 0.3034], ["Br", "4i", 0.4027, 0, 0.0834]], "relaxed_in": "r²SCAN+rVV10", "starting_structure": "a calculated one from the Alexandria database"}, "ground_state": {"method": "r²SCAN+rVV10", "program": "our DFT code", "energy_above_hull_meV_per_atom": 54, "magnetic_order": "none"}, "notes_on_the_results": {"notes": ["Aligned by the mean electrostatic potential, HSE06's valence-band top lies 0.46 eV below r²SCAN+rVV10's, and its conduction-band bottom 0.27 eV above r²SCAN+rVV10's, whose gap is 4.47 eV with the supercell's settings. Unless it is said below, a deep level stays put while those edges move, so its depth changes by that edge's shift.", "The level (+1/−1) takes more than one electron at once (negative U), and there the charge 0 lies 0.25 eV higher.", "At a charge of +1, it has 2 Br at 1.66 to 1.74 Å, and one Br atom has moved 1.2 Å towards it. At a charge of −1, it has 3 Rb at 2.62 to 2.95 Å and 1 Cs at 2.90 Å.", "At a charge of −1 the defect can capture a hole from the valence-band top, which frees 2.95 eV. The atoms then move, by 11.1 amu^½ Å in mass-weighted distance, and give 1.00 eV to phonons, so the emission peaks at 1.96 eV. Of that relaxation, 0.33 eV is the correction for the cell's size, mostly for the ions' polarisation beyond it. The motion and its forces are only those within the cell. By the forces that set off that motion, the phonons' mean energy is 13 meV, and so the Huang–Rhys factor is 78. That makes the band 0.27 eV wide at half its height in the cold, and 0.54 eV at 300 K. The two states' parabolas cross 0.96 eV up, which is the classical barrier to capture without light. Any error in HSE06's gap passes into these energies. This capture is at the level (0/−1), 2.95 eV above the valence-band top and 2.24 eV below the conduction-band bottom. That isn't among the levels above, since the state at a charge of 0 misses being stable by 0.25 eV where it comes nearest. In that state, with one unpaired electron and 67% of the atoms' spin on one H, it has 2 Br at 2.70 Å, 3 Rb at 2.84 to 3.07 Å and 1 Cs at 3.05 Å. Stiff modes rule the phonons' mean energy, so the Huang–Rhys factor is a lower bound. The hole is taken from its band's edge, though by this method it first traps itself in this crystal, by 0.93 eV, which would lower the zero-phonon line by as much. In our tests in GaN, this method's emission peaks were 0.15 to 0.9 eV too low.", "At a charge of −1 at least one starting structure didn't settle, or rearranged the whole cell, and is left out.", "H₂ is taken as no richer than at 1000 K and 1 bar, and all else is at 0 K. Steam and hydrogen's other gaseous compounds are counted only as solids at 0 K, so in a crystal that hydrogen reduces easily the true formation energy is higher. With the Fermi level less than 0.63 eV above the valence-band top its energy is below zero, so it would form until it had pushed the Fermi level back."]}, "run_times": {"this_property": ["Our DFT code, r²SCAN single point, 2 runs (10 atoms): 9 s (24 k-points) and 19 s (108 k-points) on 4 vCPUs (Intel Xeon).", "Our DFT code, r²SCAN single point with band energies (10 atoms, 24 k-points, bands at 74 k-points): 11 s on 16 vCPUs (Intel Xeon).", "Our DFT code, r²SCAN single point with band energies, 2 runs (10 atoms): 12 s (24 k-points, bands at 5 k-points) and 12 s (54 k-points, bands at 4 k-points) on 4 vCPUs (Intel Xeon).", "Our DFT code, HSE06 single point (10 atoms, 24 k-points): 62 s on 16 vCPUs (Intel Xeon).", "Our DFT code, r²SCAN DFPT Γ-point phonons, permittivity and Born charges with their ground state (10 atoms, 24 k-points, further k-points of its own for the field's response): 27 s on 16 vCPUs (Intel Xeon).", "pydefect, finite-size charge corrections, 12 runs: 2 to 3 s each on 4 vCPUs (AMD EPYC), summing to 29 s.", "Its runs, timed or not, include those on the perfect crystal, and any on an element, but not those behind its hull of competing phases."]}}